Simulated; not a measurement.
{"formula": "La2Ir2CuSi3", "space_group": "Amm2", "property": "Bader charges", "method": {"name": "r²SCAN, with Bader's analysis of the density", "program": "our DFT code", "known_error": "In our tests on over 100 crystals, our DFT code's and VASP's mean charges of an element differed by 0.01 e in the median, and by about 0.3 e at most, in perchlorates, where our DFT code's match a calculation with all the electrons."}, "notes": ["Sites are numbered by element in the order of the structure's list, and are given only where an element's atoms differ by 0.05 e or more.", "A Bader charge is not an oxidation state: in a salt it's usually smaller, and in an alloy it also counts how the atoms share the space.", "Our own script averages the atoms' charges, and gives any maximum of the density on a bond between two like atoms of a non-metal or metalloid to those atoms.", "Electrons between the atoms, as in an electride, count as an atom's unless the density has a maximum there.", "The values leave out spin–orbit coupling."], "structure": {"cell": {"a": 4.13, "b": 4.176, "c": 17.437}, "sites": [["La", "2a", 0, 0, 0], ["La", "2b", 0.5, 0, 0.2078], ["Ir", "2a", 0, 0, 0.3531], ["Ir", "2b", 0.5, 0, 0.8538], ["Cu", "2a", 0, 0, 0.6382], ["Si", "2a", 0, 0, 0.7807], ["Si", "2b", 0.5, 0, 0.4254], ["Si", "2b", 0.5, 0, 0.5694]], "relaxed_in": "r²SCAN", "starting_structure": "a calculated one, made by putting other elements into a structure from the Materials Project or the Crystallography Open Database and relaxing it with the learned potential PET-OMat"}, "values": {"mean_charges_e": {"La": 1.53, "Ir": -1.42, "Cu": -0.56, "Si": 0.12}, "charges_of_unlike_sites_e": {"Si1": 0.62, "Si2": 0.66, "Si3": -0.92}, "mean_basin_volumes_Å3": {"La": 20.9, "Ir": 21.4, "Cu": 17.9, "Si": 16.0}}, "ground_state": {"method": "r²SCAN", "program": "our DFT code", "energy_above_hull_meV_per_atom": 0, "magnetic_order": "none"}, "run_times": {"this_property": ["Our DFT code, r²SCAN single point with Bader charges (8 atoms, 576 k-points): 67 s on 4 vCPUs (AMD EPYC)."]}}